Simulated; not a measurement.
{"series": "A film of a wurtzite-type crystal (0001), 8 cation planes thick, at the polar bulk's lattice, between Ru(0001) electrodes, with 1/3 N added for each outermost cation at the top face", "what_changes": "the film", "about": "These values are gathered from the members' own records, and the series may have further members that aren't given here. A pair of members is compared in the methods that have both. The methods disagree on it if two put it in opposite orders, each by more than any stated margin, and it's otherwise too close to tell if one is within that margin. Signs are counted likewise. A percentage is null where the mean size is within the margin. Agreement between methods doesn't show that they're right.", "quantities": [{"quantity": "the electron barrier at the top electrode, with the polarisation pointing towards it, with HSE06's band edges, in eV", "methods_and_checks": ["Each is a shorted, periodic stack at 0 K, relaxed in r²SCAN+rVV10 in VASP from one domain, with interfaces that the learned potential PET-MAD proposed. The other methods are single points on that structure. The electrodes are strained onto the film, by amounts and in cells that can differ between members. An alloy is one ordered arrangement. A stack with an electrode of pure Fe, Co or Ni has collinear spin, and any other has no spin, even if it's magnetic. A barrier is the distance from the Fermi level to the film's band edge, extrapolated to its outermost cations along the straight line of the electrostatic potential at its middle's atoms, whose slope is the field. In a polar (001) fluorite that line is fitted with a tail from each face, which falls to 31% a plane, so its field is the one that the middle would have without the faces' distortions. The values with HSE06's edges are r²SCAN+rVV10's, moved by HSE06's shift of the edge in the film's bulk, so for one bulk their changes are r²SCAN+rVV10's own. These ideal interfaces miss our marks against measured ones, which are rough, oxidised and full of defects. Our 52 barriers with HSE06's edges are a mean of 0.6 eV (28%) off, counting three that we couldn't calculate as wholly wrong, and their changes between electrodes 0.47 eV (94%), with 71% of signs right. In GaN the Fermi level always came out too near the valence band, by up to 1.2 eV. In our own tests, HSE06 in the whole stack differed from its edges alone by a mean of 0.15 eV, and by up to 0.7 (25%). An electrode twice as thick moved two stacks' barriers by up to 0.07 eV (3%), and Quantum ESPRESSO matched VASP's PBEsol barriers to a mean of 0.01 eV (under 1%). Faces of nearly the same energy can have very different barriers, and the search can miss a lower one. Between HfO₂, Hf₀.₅Zr₀.₅O₂ and ZrO₂ on one electrode, beyond the usual shift between those films, 30% of the barriers differed by over 0.25 eV (14% of their mean), and the worst by 2.5 eV, which can reverse the change on switching. So such a difference may come from the face that was found, and not from the film or electrode."], "members": [{"member": "AlN", "note": "Its cell has 25 Å², with an electrode strained by up to 1%. It has doubts on the k-mesh.", "HSE06's edges on r²SCAN+rVV10's line-up": 3.07}, {"member": "Al₀.₆₇Sc₀.₃₃N", "note": "Its cell has 83 Å², with an electrode strained by up to 1%.", "HSE06's edges on r²SCAN+rVV10's line-up": 2.23}]}, {"quantity": "the electron barrier at the top electrode, with the polarisation pointing towards it, in eV", "methods_and_checks": ["Each is a shorted, periodic stack at 0 K, relaxed in r²SCAN+rVV10 in VASP from one domain, with interfaces that the learned potential PET-MAD proposed. The other methods are single points on that structure. The electrodes are strained onto the film, by amounts and in cells that can differ between members. An alloy is one ordered arrangement. A stack with an electrode of pure Fe, Co or Ni has collinear spin, and any other has no spin, even if it's magnetic. A barrier is the distance from the Fermi level to the film's band edge, extrapolated to its outermost cations along the straight line of the electrostatic potential at its middle's atoms, whose slope is the field. In a polar (001) fluorite that line is fitted with a tail from each face, which falls to 31% a plane, so its field is the one that the middle would have without the faces' distortions. These ideal interfaces miss our marks against measured ones, which are rough, oxidised and full of defects. Our 52 barriers with HSE06's edges are a mean of 0.6 eV (28%) off, counting three that we couldn't calculate as wholly wrong, and their changes between electrodes 0.47 eV (94%), with 71% of signs right. In GaN the Fermi level always came out too near the valence band, by up to 1.2 eV. In our own tests, HSE06 in the whole stack differed from its edges alone by a mean of 0.15 eV, and by up to 0.7 (25%). An electrode twice as thick moved two stacks' barriers by up to 0.07 eV (3%), and Quantum ESPRESSO matched VASP's PBEsol barriers to a mean of 0.01 eV (under 1%). Faces of nearly the same energy can have very different barriers, and the search can miss a lower one. Between HfO₂, Hf₀.₅Zr₀.₅O₂ and ZrO₂ on one electrode, beyond the usual shift between those films, 30% of the barriers differed by over 0.25 eV (14% of their mean), and the worst by 2.5 eV, which can reverse the change on switching. So such a difference may come from the face that was found, and not from the film or electrode."], "members": [{"member": "AlN", "note": "Its cell has 25 Å², with an electrode strained by up to 1%. It has doubts on the k-mesh.", "r²SCAN+rVV10": 2.97, "PBEsol": 2.51, "LDA": 2.6, "RPBE": 2.59, "TASK": 3.77}, {"member": "Al₀.₆₇Sc₀.₃₃N", "note": "Its cell has 83 Å², with an electrode strained by up to 1%.", "r²SCAN+rVV10": 1.9, "PBEsol": 1.6, "LDA": 1.55, "RPBE": 1.7, "TASK": 2.31}], "agreement": {"margin": 0.05, "all methods": {"on_each_member's_sign": {"agree": 2, "disagree": 0}, "on_each_pair's_order": {"agree": 1, "disagree": 0}}, "PBEsol against r²SCAN+rVV10": {"on_each_member's_sign": {"agree": 2, "disagree": 0}, "on_each_pair's_order": {"agree": 1, "disagree": 0}, "mean_difference": -0.38, "mean_absolute_difference_as_percent_of_the_mean_size": 15.6, "mean_absolute_difference_in_changes_between_members_as_percent_of_their_mean_size": 15.0}, "LDA against r²SCAN+rVV10": {"on_each_member's_sign": {"agree": 2, "disagree": 0}, "on_each_pair's_order": {"agree": 1, "disagree": 0}, "mean_difference": -0.36, "mean_absolute_difference_as_percent_of_the_mean_size": 14.8, "mean_absolute_difference_in_changes_between_members_as_percent_of_their_mean_size": 1.9}, "RPBE against r²SCAN+rVV10": {"on_each_member's_sign": {"agree": 2, "disagree": 0}, "on_each_pair's_order": {"agree": 1, "disagree": 0}, "mean_difference": -0.29, "mean_absolute_difference_as_percent_of_the_mean_size": 11.9, "mean_absolute_difference_in_changes_between_members_as_percent_of_their_mean_size": 16.8}, "TASK against r²SCAN+rVV10": {"on_each_member's_sign": {"agree": 2, "disagree": 0}, "on_each_pair's_order": {"agree": 1, "disagree": 0}, "mean_difference": 0.605, "mean_absolute_difference_as_percent_of_the_mean_size": 24.8, "mean_absolute_difference_in_changes_between_members_as_percent_of_their_mean_size": 36.4}}}, {"quantity": "the electron barrier at the top electrode, with the polarisation pointing away from it, with HSE06's band edges, in eV", "methods_and_checks": ["Each is a shorted, periodic stack at 0 K, relaxed in r²SCAN+rVV10 in VASP from one domain, with interfaces that the learned potential PET-MAD proposed. The other methods are single points on that structure. The electrodes are strained onto the film, by amounts and in cells that can differ between members. An alloy is one ordered arrangement. A stack with an electrode of pure Fe, Co or Ni has collinear spin, and any other has no spin, even if it's magnetic. A barrier is the distance from the Fermi level to the film's band edge, extrapolated to its outermost cations along the straight line of the electrostatic potential at its middle's atoms, whose slope is the field. In a polar (001) fluorite that line is fitted with a tail from each face, which falls to 31% a plane, so its field is the one that the middle would have without the faces' distortions. The values with HSE06's edges are r²SCAN+rVV10's, moved by HSE06's shift of the edge in the film's bulk, so for one bulk their changes are r²SCAN+rVV10's own. These ideal interfaces miss our marks against measured ones, which are rough, oxidised and full of defects. Our 52 barriers with HSE06's edges are a mean of 0.6 eV (28%) off, counting three that we couldn't calculate as wholly wrong, and their changes between electrodes 0.47 eV (94%), with 71% of signs right. In GaN the Fermi level always came out too near the valence band, by up to 1.2 eV. In our own tests, HSE06 in the whole stack differed from its edges alone by a mean of 0.15 eV, and by up to 0.7 (25%). An electrode twice as thick moved two stacks' barriers by up to 0.07 eV (3%), and Quantum ESPRESSO matched VASP's PBEsol barriers to a mean of 0.01 eV (under 1%). Faces of nearly the same energy can have very different barriers, and the search can miss a lower one. Between HfO₂, Hf₀.₅Zr₀.₅O₂ and ZrO₂ on one electrode, beyond the usual shift between those films, 30% of the barriers differed by over 0.25 eV (14% of their mean), and the worst by 2.5 eV, which can reverse the change on switching. So such a difference may come from the face that was found, and not from the film or electrode."], "members": [{"member": "AlN", "note": "Its cell has 25 Å², with an electrode strained by up to 1%. It has doubts on the k-mesh.", "HSE06's edges on r²SCAN+rVV10's line-up": 2.6}, {"member": "Al₀.₆₇Sc₀.₃₃N", "note": "Its cell has 83 Å², with an electrode strained by up to 1%.", "HSE06's edges on r²SCAN+rVV10's line-up": 2.34}]}, {"quantity": "the electron barrier at the top electrode, with the polarisation pointing away from it, in eV", "methods_and_checks": ["Each is a shorted, periodic stack at 0 K, relaxed in r²SCAN+rVV10 in VASP from one domain, with interfaces that the learned potential PET-MAD proposed. The other methods are single points on that structure. The electrodes are strained onto the film, by amounts and in cells that can differ between members. An alloy is one ordered arrangement. A stack with an electrode of pure Fe, Co or Ni has collinear spin, and any other has no spin, even if it's magnetic. A barrier is the distance from the Fermi level to the film's band edge, extrapolated to its outermost cations along the straight line of the electrostatic potential at its middle's atoms, whose slope is the field. In a polar (001) fluorite that line is fitted with a tail from each face, which falls to 31% a plane, so its field is the one that the middle would have without the faces' distortions. These ideal interfaces miss our marks against measured ones, which are rough, oxidised and full of defects. Our 52 barriers with HSE06's edges are a mean of 0.6 eV (28%) off, counting three that we couldn't calculate as wholly wrong, and their changes between electrodes 0.47 eV (94%), with 71% of signs right. In GaN the Fermi level always came out too near the valence band, by up to 1.2 eV. In our own tests, HSE06 in the whole stack differed from its edges alone by a mean of 0.15 eV, and by up to 0.7 (25%). An electrode twice as thick moved two stacks' barriers by up to 0.07 eV (3%), and Quantum ESPRESSO matched VASP's PBEsol barriers to a mean of 0.01 eV (under 1%). Faces of nearly the same energy can have very different barriers, and the search can miss a lower one. Between HfO₂, Hf₀.₅Zr₀.₅O₂ and ZrO₂ on one electrode, beyond the usual shift between those films, 30% of the barriers differed by over 0.25 eV (14% of their mean), and the worst by 2.5 eV, which can reverse the change on switching. So such a difference may come from the face that was found, and not from the film or electrode."], "members": [{"member": "AlN", "note": "Its cell has 25 Å², with an electrode strained by up to 1%. It has doubts on the k-mesh.", "r²SCAN+rVV10": 2.5, "PBEsol": 2.04, "LDA": 2.14, "RPBE": 2.12, "TASK": 3.3}, {"member": "Al₀.₆₇Sc₀.₃₃N", "note": "Its cell has 83 Å², with an electrode strained by up to 1%.", "r²SCAN+rVV10": 2.0, "PBEsol": 1.64, "LDA": 1.61, "RPBE": 1.77, "TASK": 2.48}], "agreement": {"margin": 0.05, "all methods": {"on_each_member's_sign": {"agree": 2, "disagree": 0}, "on_each_pair's_order": {"agree": 1, "disagree": 0}}, "PBEsol against r²SCAN+rVV10": {"on_each_member's_sign": {"agree": 2, "disagree": 0}, "on_each_pair's_order": {"agree": 1, "disagree": 0}, "mean_difference": -0.41, "mean_absolute_difference_as_percent_of_the_mean_size": 18.2, "mean_absolute_difference_in_changes_between_members_as_percent_of_their_mean_size": 20.0}, "LDA against r²SCAN+rVV10": {"on_each_member's_sign": {"agree": 2, "disagree": 0}, "on_each_pair's_order": {"agree": 1, "disagree": 0}, "mean_difference": -0.375, "mean_absolute_difference_as_percent_of_the_mean_size": 16.7, "mean_absolute_difference_in_changes_between_members_as_percent_of_their_mean_size": 6.0}, "RPBE against r²SCAN+rVV10": {"on_each_member's_sign": {"agree": 2, "disagree": 0}, "on_each_pair's_order": {"agree": 1, "disagree": 0}, "mean_difference": -0.305, "mean_absolute_difference_as_percent_of_the_mean_size": 13.6, "mean_absolute_difference_in_changes_between_members_as_percent_of_their_mean_size": 30.0}, "TASK against r²SCAN+rVV10": {"on_each_member's_sign": {"agree": 2, "disagree": 0}, "on_each_pair's_order": {"agree": 1, "disagree": 0}, "mean_difference": 0.64, "mean_absolute_difference_as_percent_of_the_mean_size": 28.4, "mean_absolute_difference_in_changes_between_members_as_percent_of_their_mean_size": 64.0}}}, {"quantity": "the upward polarisation in the film's middle, as a share of the bulk's at the same strain, after relaxing from the upward state", "methods_and_checks": ["Each is a shorted, periodic stack at 0 K, relaxed in r²SCAN+rVV10 in VASP from one domain, with interfaces that the learned potential PET-MAD proposed. The other methods are single points on that structure. The electrodes are strained onto the film, by amounts and in cells that can differ between members. An alloy is one ordered arrangement. A stack with an electrode of pure Fe, Co or Ni has collinear spin, and any other has no spin, even if it's magnetic. The barriers' changes on switching also miss our mark. Eight are a mean of 0.7 eV (130%) from measured ones, which is worse than guessing no change. SrRuO₃'s screening length on BaTiO₃ is 2.1 and 3.4 times two measured ones. An electrode twice as thick moved two stacks' changes by 0.05 eV (14 and 10%). Faces of nearly the same energy can have very different barriers, and the search can miss a lower one. Between HfO₂, Hf₀.₅Zr₀.₅O₂ and ZrO₂ on one electrode, beyond the usual shift between those films, 30% of the barriers differed by over 0.25 eV (14% of their mean), and the worst by 2.5 eV, which can reverse the change on switching. So such a difference may come from the face that was found, and not from the film or electrode."], "members": [{"member": "AlN", "note": "Its cell has 25 Å², with an electrode strained by up to 1%. It has doubts on the k-mesh.", "r²SCAN+rVV10": 1.0}, {"member": "Al₀.₆₇Sc₀.₃₃N", "note": "Its cell has 83 Å², with an electrode strained by up to 1%.", "r²SCAN+rVV10": 1.02}]}, {"quantity": "the downward polarisation in the film's middle, as a share of the bulk's at the same strain, after relaxing from the downward state", "methods_and_checks": ["Each is a shorted, periodic stack at 0 K, relaxed in r²SCAN+rVV10 in VASP from one domain, with interfaces that the learned potential PET-MAD proposed. The other methods are single points on that structure. The electrodes are strained onto the film, by amounts and in cells that can differ between members. An alloy is one ordered arrangement. A stack with an electrode of pure Fe, Co or Ni has collinear spin, and any other has no spin, even if it's magnetic. The barriers' changes on switching also miss our mark. Eight are a mean of 0.7 eV (130%) from measured ones, which is worse than guessing no change. SrRuO₃'s screening length on BaTiO₃ is 2.1 and 3.4 times two measured ones. An electrode twice as thick moved two stacks' changes by 0.05 eV (14 and 10%). Faces of nearly the same energy can have very different barriers, and the search can miss a lower one. Between HfO₂, Hf₀.₅Zr₀.₅O₂ and ZrO₂ on one electrode, beyond the usual shift between those films, 30% of the barriers differed by over 0.25 eV (14% of their mean), and the worst by 2.5 eV, which can reverse the change on switching. So such a difference may come from the face that was found, and not from the film or electrode."], "members": [{"member": "AlN", "note": "Its cell has 25 Å², with an electrode strained by up to 1%. It has doubts on the k-mesh.", "r²SCAN+rVV10": 1.01}, {"member": "Al₀.₆₇Sc₀.₃₃N", "note": "Its cell has 83 Å², with an electrode strained by up to 1%.", "r²SCAN+rVV10": 0.99}]}, {"quantity": "the top electrode's electron barrier with the polarisation pointing away from it, less that with it pointing towards it, in eV", "methods_and_checks": ["Each is a shorted, periodic stack at 0 K, relaxed in r²SCAN+rVV10 in VASP from one domain, with interfaces that the learned potential PET-MAD proposed. The other methods are single points on that structure. The electrodes are strained onto the film, by amounts and in cells that can differ between members. An alloy is one ordered arrangement. A stack with an electrode of pure Fe, Co or Ni has collinear spin, and any other has no spin, even if it's magnetic. A barrier is the distance from the Fermi level to the film's band edge, extrapolated to its outermost cations along the straight line of the electrostatic potential at its middle's atoms, whose slope is the field. In a polar (001) fluorite that line is fitted with a tail from each face, which falls to 31% a plane, so its field is the one that the middle would have without the faces' distortions. A cubic electrode on a perovskite starts from one registry in both polarities, and otherwise each polarity has its own lowest interfaces. A change in their bonding can outweigh the imperfect screening, and reverse the sign. The barriers' changes on switching also miss our mark. Eight are a mean of 0.7 eV (130%) from measured ones, which is worse than guessing no change. SrRuO₃'s screening length on BaTiO₃ is 2.1 and 3.4 times two measured ones. An electrode twice as thick moved two stacks' changes by 0.05 eV (14 and 10%). Faces of nearly the same energy can have very different barriers, and the search can miss a lower one. Between HfO₂, Hf₀.₅Zr₀.₅O₂ and ZrO₂ on one electrode, beyond the usual shift between those films, 30% of the barriers differed by over 0.25 eV (14% of their mean), and the worst by 2.5 eV, which can reverse the change on switching. So such a difference may come from the face that was found, and not from the film or electrode."], "members": [{"member": "AlN", "note": "Its cell has 25 Å², with an electrode strained by up to 1%. It has doubts on the k-mesh.", "r²SCAN+rVV10": -0.47, "PBEsol": -0.48, "LDA": -0.45, "RPBE": -0.47, "TASK": -0.48}, {"member": "Al₀.₆₇Sc₀.₃₃N", "note": "Its cell has 83 Å², with an electrode strained by up to 1%.", "r²SCAN+rVV10": 0.11, "PBEsol": 0.04, "LDA": 0.06, "RPBE": 0.07, "TASK": 0.17}], "agreement": {"margin": 0.05, "all methods": {"on_each_member's_sign": {"agree": 1, "disagree": 0, "too_close_to_tell": 1}, "on_each_pair's_order": {"agree": 1, "disagree": 0}}, "PBEsol against r²SCAN+rVV10": {"on_each_member's_sign": {"agree": 1, "disagree": 0, "too_close_to_tell": 1}, "on_each_pair's_order": {"agree": 1, "disagree": 0}, "mean_difference": -0.04, "mean_absolute_difference_as_percent_of_the_mean_size": 13.8, "mean_absolute_difference_in_changes_between_members_as_percent_of_their_mean_size": 10.3}, "LDA against r²SCAN+rVV10": {"on_each_member's_sign": {"agree": 2, "disagree": 0}, "on_each_pair's_order": {"agree": 1, "disagree": 0}, "mean_difference": -0.015, "mean_absolute_difference_as_percent_of_the_mean_size": 12.1, "mean_absolute_difference_in_changes_between_members_as_percent_of_their_mean_size": 12.1}, "RPBE against r²SCAN+rVV10": {"on_each_member's_sign": {"agree": 2, "disagree": 0}, "on_each_pair's_order": {"agree": 1, "disagree": 0}, "mean_difference": -0.02, "mean_absolute_difference_as_percent_of_the_mean_size": 6.9, "mean_absolute_difference_in_changes_between_members_as_percent_of_their_mean_size": 6.9}, "TASK against r²SCAN+rVV10": {"on_each_member's_sign": {"agree": 2, "disagree": 0}, "on_each_pair's_order": {"agree": 1, "disagree": 0}, "mean_difference": 0.025, "mean_absolute_difference_as_percent_of_the_mean_size": 12.1, "mean_absolute_difference_in_changes_between_members_as_percent_of_their_mean_size": 12.1}}}, {"quantity": "the top electrode's effective screening length, in Å", "methods_and_checks": ["Each is a shorted, periodic stack at 0 K, relaxed in r²SCAN+rVV10 in VASP from one domain, with interfaces that the learned potential PET-MAD proposed. The other methods are single points on that structure. The electrodes are strained onto the film, by amounts and in cells that can differ between members. An alloy is one ordered arrangement. A stack with an electrode of pure Fe, Co or Ni has collinear spin, and any other has no spin, even if it's magnetic. A barrier is the distance from the Fermi level to the film's band edge, extrapolated to its outermost cations along the straight line of the electrostatic potential at its middle's atoms, whose slope is the field. In a polar (001) fluorite that line is fitted with a tail from each face, which falls to 31% a plane, so its field is the one that the middle would have without the faces' distortions. The effective screening length is ε₀ times the barrier's change on switching, over the displacement field's. A cubic electrode on a perovskite starts from one registry in both polarities, and otherwise each polarity has its own lowest interfaces. A change in their bonding can outweigh the imperfect screening, and reverse the sign. The barriers' changes on switching also miss our mark. Eight are a mean of 0.7 eV (130%) from measured ones, which is worse than guessing no change. SrRuO₃'s screening length on BaTiO₃ is 2.1 and 3.4 times two measured ones. An electrode twice as thick moved two stacks' changes by 0.05 eV (14 and 10%). Faces of nearly the same energy can have very different barriers, and the search can miss a lower one. Between HfO₂, Hf₀.₅Zr₀.₅O₂ and ZrO₂ on one electrode, beyond the usual shift between those films, 30% of the barriers differed by over 0.25 eV (14% of their mean), and the worst by 2.5 eV, which can reverse the change on switching. So such a difference may come from the face that was found, and not from the film or electrode."], "members": [{"member": "AlN", "note": "Its cell has 25 Å², with an electrode strained by up to 1%. It has doubts on the k-mesh.", "r²SCAN+rVV10": -0.015}, {"member": "Al₀.₆₇Sc₀.₃₃N", "note": "Its cell has 83 Å², with an electrode strained by up to 1%.", "r²SCAN+rVV10": 0.004}]}, {"quantity": "the built-in voltage, as the top's electron barrier less the bottom's at no displacement field, in V", "methods_and_checks": ["Each is a shorted, periodic stack at 0 K, relaxed in r²SCAN+rVV10 in VASP from one domain, with interfaces that the learned potential PET-MAD proposed. The other methods are single points on that structure. The electrodes are strained onto the film, by amounts and in cells that can differ between members. An alloy is one ordered arrangement. A stack with an electrode of pure Fe, Co or Ni has collinear spin, and any other has no spin, even if it's magnetic. A barrier is the distance from the Fermi level to the film's band edge, extrapolated to its outermost cations along the straight line of the electrostatic potential at its middle's atoms, whose slope is the field. In a polar (001) fluorite that line is fitted with a tail from each face, which falls to 31% a plane, so its field is the one that the middle would have without the faces' distortions. The four built-in voltages that we checked against measurements were a mean of 1.3 V (about 190%) off, and two had the wrong sign. Faces of nearly the same energy can have very different barriers, and the search can miss a lower one. Between HfO₂, Hf₀.₅Zr₀.₅O₂ and ZrO₂ on one electrode, beyond the usual shift between those films, 30% of the barriers differed by over 0.25 eV (14% of their mean), and the worst by 2.5 eV, which can reverse the change on switching. So such a difference may come from the face that was found, and not from the film or electrode."], "members": [{"member": "AlN", "note": "Its cell has 25 Å², with an electrode strained by up to 1%. It has doubts on the k-mesh.", "r²SCAN+rVV10": -0.41, "PBEsol": -0.37, "LDA": -0.36, "RPBE": -0.37, "TASK": -0.45}, {"member": "Al₀.₆₇Sc₀.₃₃N", "note": "Its cell has 83 Å², with an electrode strained by up to 1%.", "r²SCAN+rVV10": 0.39, "PBEsol": 0.36, "LDA": 0.36, "RPBE": 0.37, "TASK": 0.44}], "agreement": {"margin": 0.05, "all methods": {"on_each_member's_sign": {"agree": 2, "disagree": 0}, "on_each_pair's_order": {"agree": 1, "disagree": 0}}, "PBEsol against r²SCAN+rVV10": {"on_each_member's_sign": {"agree": 2, "disagree": 0}, "on_each_pair's_order": {"agree": 1, "disagree": 0}, "mean_difference": 0.005, "mean_absolute_difference_as_percent_of_the_mean_size": 8.8, "mean_absolute_difference_in_changes_between_members_as_percent_of_their_mean_size": 8.8}, "LDA against r²SCAN+rVV10": {"on_each_member's_sign": {"agree": 2, "disagree": 0}, "on_each_pair's_order": {"agree": 1, "disagree": 0}, "mean_difference": 0.01, "mean_absolute_difference_as_percent_of_the_mean_size": 10.0, "mean_absolute_difference_in_changes_between_members_as_percent_of_their_mean_size": 10.0}, "RPBE against r²SCAN+rVV10": {"on_each_member's_sign": {"agree": 2, "disagree": 0}, "on_each_pair's_order": {"agree": 1, "disagree": 0}, "mean_difference": 0.01, "mean_absolute_difference_as_percent_of_the_mean_size": 7.5, "mean_absolute_difference_in_changes_between_members_as_percent_of_their_mean_size": 7.5}, "TASK against r²SCAN+rVV10": {"on_each_member's_sign": {"agree": 2, "disagree": 0}, "on_each_pair's_order": {"agree": 1, "disagree": 0}, "mean_difference": 0.005, "mean_absolute_difference_as_percent_of_the_mean_size": 11.3, "mean_absolute_difference_in_changes_between_members_as_percent_of_their_mean_size": 11.3}}}, {"quantity": "the energy polarised upwards less downwards, in J/m²", "methods_and_checks": ["Each is a shorted, periodic stack at 0 K, relaxed in r²SCAN+rVV10 in VASP from one domain, with interfaces that the learned potential PET-MAD proposed. The other methods are single points on that structure. The electrodes are strained onto the film, by amounts and in cells that can differ between members. An alloy is one ordered arrangement. A stack with an electrode of pure Fe, Co or Ni has collinear spin, and any other has no spin, even if it's magnetic. These energies have no measured values to be checked against. Faces of nearly the same energy can have very different barriers, and the search can miss a lower one. Between HfO₂, Hf₀.₅Zr₀.₅O₂ and ZrO₂ on one electrode, beyond the usual shift between those films, 30% of the barriers differed by over 0.25 eV (14% of their mean), and the worst by 2.5 eV, which can reverse the change on switching. So such a difference may come from the face that was found, and not from the film or electrode."], "members": [{"member": "AlN", "note": "Its cell has 25 Å², with an electrode strained by up to 1%. It has doubts on the k-mesh.", "r²SCAN+rVV10": -1.17, "PBEsol": -1.01, "LDA": -1.06, "RPBE": -0.94}, {"member": "Al₀.₆₇Sc₀.₃₃N", "note": "Its cell has 83 Å², with an electrode strained by up to 1%.", "r²SCAN+rVV10": -1.16, "PBEsol": -1.11, "LDA": -1.1, "RPBE": -1.15}], "agreement": {"margin": 0.03, "all methods": {"on_each_member's_sign": {"agree": 2, "disagree": 0}, "on_each_pair's_order": {"agree": 0, "disagree": 0, "too_close_to_tell": 1}}, "PBEsol against r²SCAN+rVV10": {"on_each_member's_sign": {"agree": 2, "disagree": 0}, "on_each_pair's_order": {"agree": 0, "disagree": 0, "too_close_to_tell": 1}, "mean_difference": 0.105, "mean_absolute_difference_as_percent_of_the_mean_size": 9.0, "mean_absolute_difference_in_changes_between_members_as_percent_of_their_mean_size": null}, "LDA against r²SCAN+rVV10": {"on_each_member's_sign": {"agree": 2, "disagree": 0}, "on_each_pair's_order": {"agree": 0, "disagree": 0, "too_close_to_tell": 1}, "mean_difference": 0.085, "mean_absolute_difference_as_percent_of_the_mean_size": 7.3, "mean_absolute_difference_in_changes_between_members_as_percent_of_their_mean_size": null}, "RPBE against r²SCAN+rVV10": {"on_each_member's_sign": {"agree": 2, "disagree": 0}, "on_each_pair's_order": {"agree": 0, "disagree": 0, "too_close_to_tell": 1}, "mean_difference": 0.12, "mean_absolute_difference_as_percent_of_the_mean_size": 10.3, "mean_absolute_difference_in_changes_between_members_as_percent_of_their_mean_size": null}}}, {"quantity": "the energy of the change, with the film polarised upwards, in eV for each atom or OH added, removed or replaced, against the gases' molecules", "methods_and_checks": ["Each is a shorted, periodic stack at 0 K, relaxed in r²SCAN+rVV10 in VASP from one domain, with interfaces that the learned potential PET-MAD proposed. The other methods are single points on that structure. The electrodes are strained onto the film, by amounts and in cells that can differ between members. An alloy is one ordered arrangement. A stack with an electrode of pure Fe, Co or Ni has collinear spin, and any other has no spin, even if it's magnetic. These energies have no measured values to be checked against. Faces of nearly the same energy can have very different barriers, and the search can miss a lower one. Between HfO₂, Hf₀.₅Zr₀.₅O₂ and ZrO₂ on one electrode, beyond the usual shift between those films, 30% of the barriers differed by over 0.25 eV (14% of their mean), and the worst by 2.5 eV, which can reverse the change on switching. So such a difference may come from the face that was found, and not from the film or electrode."], "members": [{"member": "AlN", "note": "Its cell has 25 Å², with an electrode strained by up to 1%. It has doubts on the k-mesh.", "r²SCAN+rVV10": -1.16, "PBEsol": -1.07, "LDA": -1.49, "RPBE": -0.37}, {"member": "Al₀.₆₇Sc₀.₃₃N", "note": "Its cell has 83 Å², with an electrode strained by up to 1%.", "r²SCAN+rVV10": -1.21, "PBEsol": -1.17, "LDA": -1.53, "RPBE": -0.55}], "agreement": {"margin": 0.05, "all methods": {"on_each_member's_sign": {"agree": 2, "disagree": 0}, "on_each_pair's_order": {"agree": 0, "disagree": 0, "too_close_to_tell": 1}}, "PBEsol against r²SCAN+rVV10": {"on_each_member's_sign": {"agree": 2, "disagree": 0}, "on_each_pair's_order": {"agree": 0, "disagree": 0, "too_close_to_tell": 1}, "mean_difference": 0.065, "mean_absolute_difference_as_percent_of_the_mean_size": 5.5, "mean_absolute_difference_in_changes_between_members_as_percent_of_their_mean_size": 100.0}, "LDA against r²SCAN+rVV10": {"on_each_member's_sign": {"agree": 2, "disagree": 0}, "on_each_pair's_order": {"agree": 0, "disagree": 0, "too_close_to_tell": 1}, "mean_difference": -0.325, "mean_absolute_difference_as_percent_of_the_mean_size": 27.4, "mean_absolute_difference_in_changes_between_members_as_percent_of_their_mean_size": 20.0}, "RPBE against r²SCAN+rVV10": {"on_each_member's_sign": {"agree": 2, "disagree": 0}, "on_each_pair's_order": {"agree": 0, "disagree": 0, "too_close_to_tell": 1}, "mean_difference": 0.725, "mean_absolute_difference_as_percent_of_the_mean_size": 61.2, "mean_absolute_difference_in_changes_between_members_as_percent_of_their_mean_size": 260.0}}}, {"quantity": "the energy of the change, with the film polarised downwards, in eV for each atom or OH added, removed or replaced, against the gases' molecules", "methods_and_checks": ["Each is a shorted, periodic stack at 0 K, relaxed in r²SCAN+rVV10 in VASP from one domain, with interfaces that the learned potential PET-MAD proposed. The other methods are single points on that structure. The electrodes are strained onto the film, by amounts and in cells that can differ between members. An alloy is one ordered arrangement. A stack with an electrode of pure Fe, Co or Ni has collinear spin, and any other has no spin, even if it's magnetic. These energies have no measured values to be checked against. Faces of nearly the same energy can have very different barriers, and the search can miss a lower one. Between HfO₂, Hf₀.₅Zr₀.₅O₂ and ZrO₂ on one electrode, beyond the usual shift between those films, 30% of the barriers differed by over 0.25 eV (14% of their mean), and the worst by 2.5 eV, which can reverse the change on switching. So such a difference may come from the face that was found, and not from the film or electrode."], "members": [{"member": "AlN", "note": "Its cell has 25 Å², with an electrode strained by up to 1%. It has doubts on the k-mesh.", "r²SCAN+rVV10": 0.66, "PBEsol": 0.51, "LDA": 0.16, "RPBE": 1.1}, {"member": "Al₀.₆₇Sc₀.₃₃N", "note": "Its cell has 83 Å², with an electrode strained by up to 1%.", "r²SCAN+rVV10": 0.79, "PBEsol": 0.76, "LDA": 0.37, "RPBE": 1.43}], "agreement": {"margin": 0.05, "all methods": {"on_each_member's_sign": {"agree": 2, "disagree": 0}, "on_each_pair's_order": {"agree": 1, "disagree": 0}}, "PBEsol against r²SCAN+rVV10": {"on_each_member's_sign": {"agree": 2, "disagree": 0}, "on_each_pair's_order": {"agree": 1, "disagree": 0}, "mean_difference": -0.09, "mean_absolute_difference_as_percent_of_the_mean_size": 12.4, "mean_absolute_difference_in_changes_between_members_as_percent_of_their_mean_size": 92.3}, "LDA against r²SCAN+rVV10": {"on_each_member's_sign": {"agree": 2, "disagree": 0}, "on_each_pair's_order": {"agree": 1, "disagree": 0}, "mean_difference": -0.46, "mean_absolute_difference_as_percent_of_the_mean_size": 63.4, "mean_absolute_difference_in_changes_between_members_as_percent_of_their_mean_size": 61.5}, "RPBE against r²SCAN+rVV10": {"on_each_member's_sign": {"agree": 2, "disagree": 0}, "on_each_pair's_order": {"agree": 1, "disagree": 0}, "mean_difference": 0.54, "mean_absolute_difference_as_percent_of_the_mean_size": 74.5, "mean_absolute_difference_in_changes_between_members_as_percent_of_their_mean_size": 153.8}}}]}